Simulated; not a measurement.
{"formula": "Th6Mg23", "space_group": "Fm-3m", "property": "orbital make-up of the electronic states", "method": {"name": "r²SCAN, with Löwdin's projections of the states", "program": "our DFT code", "known_error": "In our tests on 61 crystals, our DFT code and VASP agreed within 0.05 eV on a centre and 1 point on a share nine times in ten, but another choice of orbitals often changes a share by 10 to 60% of itself, and typically moves a centre by 0.1 eV, or by 0.3 for an early metal's d and 0.7 for a metal's p."}, "notes": ["Our DFT code projects the states on free atoms' orbitals, made orthogonal by Löwdin's method, and our own script averages over energy, so counts and shares are approximate.", "A shell's centre is the mean energy of the middle 80% of its filled states, over all its element's atoms, and its marks are the means around their 10% and 90% points. Its count includes its share of the bonds, so a formally empty shell has one too.", "Energies are from the Fermi level, and states are counted down to −12 eV, or −17 for Th 6d. A shell may have gaps between its marks, so its centre is a mean and needn't be a level. Weight in a distant band can pull a mark far out, and the centre too.", "Densities of states are of both spins, and are converged to about 5%, except beside narrow peaks and in dips. Those at the Fermi level are averaged over about 0.1 eV, so beside a steep edge they take in its tail.", "The d shell of Th is wide enough to take in part of the neighbours' states, so its weight in the filled states and at the Fermi level can be too high.", "The f shell of Th is empty in the free atom, so its count is mixed in from other states, and its weight in the filled states and at the Fermi level depends much on the projection.", "These states are calculated without spin–orbit coupling, which would split Th 5f and Th 6d."], "caution": "Some of these results are doubtful; see the notes after them.", "values": {"filled_shells": {"Th 6d": {"electrons_per_atom": 3.8, "centre_eV": -1.29, "lower_mark_eV": -3.2, "upper_mark_eV": -0.3}, "Th 5f": {"electrons_per_atom": 0.3, "centre_eV": -0.8, "lower_mark_eV": -2.2, "upper_mark_eV": -0.1}}, "states_at_the_fermi_level_per_eV_per_atom": 0.73, "mean_states_per_eV_per_atom_in_ranges_from_the_fermi_level": {"−1.5 to 0 eV": 0.67, "−0.3 to 0 eV": 0.54, "0 to 0.3 eV": 0.87, "0 to 1.5 eV": 0.83}, "shares_at_the_fermi_level_percent": {"Th 6d": 45, "Th 5f": 10, "the rest": 44}, "states_at_the_fermi_level_per_eV_per_atom_of_its_element": {"Th 6d": 1.59, "Th 5f": 0.37}}, "structure": {"cell": {"a": 14.291}, "sites": [["Th", "24e", 0.3142, 0, 0], ["Mg", "4a", 0, 0, 0], ["Mg", "24d", 0, 0.25, 0.25], ["Mg", "32f", 0.1199, 0.1199, 0.1199], ["Mg", "32f", 0.3292, 0.3292, 0.3292]], "relaxed_in": "r²SCAN", "starting_structure": "a calculated one from the Materials Project"}, "ground_state": {"method": "r²SCAN", "program": "our DFT code", "energy_above_hull_meV_per_atom": 0, "magnetic_order": "none"}, "notes_on_the_results": {"notes": ["Within 1.5 eV of the Fermi level the density of states, per eV and atom and averaged over about 0.1 eV, is highest (1.45) at the upper end of that range. Within 1.5 eV of the Fermi level it is lowest (0.33) at +0.45 eV.", "The rest of the states lies in shells that aren't named, such as most elements' outer s, or in no orbital, as between the atoms. At the Fermi level it is so large that the named shells are a poor description. Most metals' empty p shells aren't projected on, so their neighbours' counts and shares take in part of that weight."]}, "run_times": {"this_property": ["Our DFT code, r²SCAN single point with density of states (29 atoms, 5×5×5 k-mesh, 8×8×8 k-mesh for the density of states): 41 s on 16 vCPUs (AMD EPYC)."]}}